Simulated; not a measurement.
{"formula": "CsCuMnCl5", "space_group": "C2/c", "property": "band gap", "method": {"name": "HSE06, without phonons or spin–orbit coupling", "program": "dft", "known_error": "In our tests on 44 magnetic insulators of 3d metals, HSE06 missed the measured gap, mostly an edge of absorption, by 0.7 eV on average, and was usually too wide."}, "notes": ["The least direct gap is taken within one spin.", "HSE06's band edges were sought on its k-mesh, at points where the ground state's bands lie at or near their edges, and where its own levels pointed to a narrower gap. So a place that symmetry doesn't fix is usually taken from those bands, and is only rough.", "HSE06 can hold up moments and open a false gap in a compound that is really a metal, as many with one d electron or a mixed valence are.", "Coordinates of k are in the reciprocal axes of the conventional cell.", "The remaining notes are on the crystal's structure and ground state.", "r²SCAN binds monovalent Cu in halides too weakly against divalent Cu and the metal, by 0.3 to 0.5 eV for each Cu atom in our tests against measurement. So it makes the real CuCl, CuBr and CuI unstable, and halides with less Cu too stable.", "r²SCAN+U+rVV10 can choose the wrong magnetic order, or give one to a crystal that really has none."], "structure": {"cell": {"a": 8.044, "b": 12.191, "c": 9.211, "beta": 108.8}, "sites": [["Cs", "4e", 0, 0.3382, 0.25], ["Cu", "4e", 0, 0.682, 0.25], ["Mn", "4a", 0, 0, 0], ["Cl", "4e", 0, 0.0617, 0.25], ["Cl", "8f", 0.0689, 0.1978, 0.5904], ["Cl", "8f", 0.1708, 0.431, 0.9336]], "relaxed_in": "r²SCAN+U+rVV10 (U = 1.7 eV on Mn)", "starting_structure": "a calculated one from the Alexandria database"}, "values": {"band_gap_eV": 1.37, "gap_type": "indirect", "valence_top_at": "zone-boundary point k = (0.5, 0.5, 0)", "conduction_bottom_at": "near k = (0.08, 0.97, −0.4)", "least_direct_gap_eV": 1.46, "least_direct_gap_at": "zone-boundary point k = (0.5, 0.5, 0)", "sizes_of_the_largest_moments_within_atomic_spheres_μB": {"Mn": 4.42, "Cu": 0.66}}, "ground_state": {"method": "r²SCAN+U+rVV10", "program": "dft", "energy_above_hull_meV_per_atom": 92, "band_gap_eV": 0.22, "magnetic_order": "ferrimagnetic"}, "notes_on_the_results": {"notes": ["Both edges belong to the majority spin."]}, "run_times": {"this_property": ["HSE06 single point with band energies, 2 runs (16 atoms, 18 k-points, spin-polarised): 59 s (bands at 7 k-points) and 83 s (bands at 8 k-points) on 16 vCPUs (Intel Xeon)."]}}